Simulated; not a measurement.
{"formula": "Fe4ZnAl5", "space_group": "Pmmm", "property": "Bader charges", "method": {"name": "r²SCAN, with Bader's analysis of the density", "program": "our DFT code", "known_error": "In our tests on over 100 crystals, our DFT code's and VASP's mean charges of an element differed by 0.01 e in the median, and by about 0.3 e at most, in perchlorates, where our DFT code's match a calculation with all the electrons."}, "notes": ["Sites are numbered by element in the order of the structure's list, and are given only where an element's atoms differ by 0.05 e or more.", "A Bader charge is not an oxidation state: in a salt it's usually smaller, and in an alloy it also counts how the atoms share the space.", "Our own script averages the atoms' charges, and gives any maximum of the density on a bond between two like atoms of a non-metal or metalloid to those atoms.", "Electrons between the atoms, as in an electride, count as an atom's unless the density has a maximum there.", "The remaining notes are on the crystal's structure and ground state.", "r²SCAN puts the magnetic metals Cr, Fe and Co too low in energy beside many of their compounds, so one that has been made can seem unstable, most of all where that element is among its competing phases.", "r²SCAN can give a metal moments that are too large, or that the real one lacks, and can choose the wrong order."], "caution": "The crystal's structure or ground state is in some doubt; see the notes after the results.", "values": {"mean_charges_e": {"Fe": -1.48, "Zn": -0.75, "Al": 1.34}, "charges_of_unlike_sites_e": {"Fe1": -1.61, "Fe2": -1.36, "Al1": 1.37, "Al2": 1.25, "Al3": 1.41}, "mean_basin_volumes_Å3": {"Fe": 18.0, "Zn": 16.3, "Al": 8.2}}, "structure": {"cell": {"a": 2.79, "b": 3.366, "c": 13.772}, "sites": [["Fe", "2q", 0, 0, 0.2012], ["Fe", "2q", 0, 0, 0.401], ["Zn", "1a", 0, 0, 0], ["Al", "1h", 0.5, 0.5, 0.5], ["Al", "2t", 0.5, 0.5, 0.1092], ["Al", "2t", 0.5, 0.5, 0.3017]], "relaxed_in": "r²SCAN", "starting_structure": "a calculated one from the Alexandria database"}, "ground_state": {"method": "r²SCAN", "program": "our DFT code", "energy_above_hull_meV_per_atom": 68, "magnetic_order": "antiferromagnetic"}, "notes_on_the_results": {"notes": ["The remaining notes are on the crystal's structure and ground state.", "The crystal's relaxation began in space group P4/mmm with 10 atoms in the primitive cell, and didn't keep that symmetry.", "Against the structure on which the magnetic orders were first compared, the lowest one's relaxation strains the crystal by up to 10.3%."]}, "run_times": {"this_property": ["Our DFT code, r²SCAN single point with Bader charges (20 atoms, 405 k-points, spin-polarised): 66 s on 16 vCPUs (AMD EPYC)."]}}